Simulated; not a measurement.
{"material": "amorphous SiO₂/largely crystalline HfO₂ with an oxide layer of Ti, at 10.9×10¹⁴ cations/cm²", "family": "thinner and thicker dipole layers between amorphous silica and largely crystalline hafnia", "design": {"dopant": "Ti", "codopant": null, "share": 50, "cations": 12}, "added_cations_1e14_per_cm2": {"Ti": 10.88}, "method": "Learned potentials made this structure. NEP89 quenched the two films, and PET-MAD relaxed them, and then, with every mass set to 25 u, melted the middle of the stack at 5000 K, held it at 3200 K for 4.5 ps, cooled it to 1400 K in 9 ps and then to 100 K, and relaxed it. r²SCAN at 500 eV (PAW, Γ point, dipole correction) then relaxed it for up to 12 steps, towards 0.12 eV/Å. Atoms tagged 0 stayed where the potentials put them, and those tagged 2 moved as one body. The undoped stacks' and crystalline oxides' values were calculated beforehand in the DFT code, with the same PAW files. A threshold shift is the vacuum step of a blank, which is the same stack with a layer of HfO₂, less this stack's. The blank's layer has as many cations as this one. What HSE06 adds to the blank is taken from a blank with eight. No cell was tested for whether bonds still join the silica to the hafnia.", "check_against_measurements": "At this dose the method failed its check. With La, Al and Y, mean shifts from the blank were 0.37 V off, where predicting no shift gives 0.29, though the three came out in the measured order. From the stack with no layer, which wasn't the check's zero, they were 0.20 V off. The measured values were interpolated or scaled from other doses, and the other elements and quantities are unchecked at this one. Measured with Ti alone, in other stacks: about +0.25 V for 1 nm of its oxide (Maeng et al., Applied Physics Letters 96, 082905, 2010).", "limits": "There is no silicon channel, gate metal or fixed charge, and the layer was put at the interface by hand. The potentials have no explicit long-range electrostatics. PET-MAD's energies favour large dipoles more than r²SCAN's do, so it probably exaggerates differences between layers. The slab's free faces can set its gap. The melt's height is fixed by an assumed volume for each oxide, which the added thickness mostly repeats.", "note": "This is one small glass. Its step scatters from glass to glass by 0.6 to 1.2 V, depending on the layer, so only the mean of many is a prediction. A state's shares are as the DFT code divides it among the atoms, and another division would give other shares.", "zero_of_the_shifts": "The blank only adds HfO₂ to HfO₂, which should shift nothing, yet its vacuum step lies 0.41 ± 0.05 V from that of the stack with no layer, for an unknown cause. So the zero of these shifts is unsure by about that much, and those from the blank were mostly more negative than the measured ones. This layer's mean shift is negative from the blank and positive from the stack with no layer, so the calculation doesn't show which way it moves a threshold.", "threshold_shift_of_all_cells_V": {"mean": -0.198, "standard_error": 0.073, "cells": 126, "mean_from_the_stack_with_no_layer": 0.211}, "r2SCAN": {"vacuum_step_hafnia_less_silica_eV": -2.394, "slab_gap_eV": 3.058, "highest_filled_state_shares": {"Si": 0.03, "O": 0.96, "Hf": 0.0, "Ti": 0.0}, "lowest_empty_state_shares": {"Si": 0.0, "O": 0.2, "Hf": 0.04, "Ti": 0.77}, "threshold_shift_V": 0.279, "largest_force_left_eV_per_angstrom": 0.088, "dopants": {"Ti": {"effective_coordination_number": 4.29, "oxygen_bond_angstrom": 1.868, "share_of_its_oxygens_on_Si": 0.28, "share_of_its_oxygens_on_Hf": 0.52}}, "Si_O_Si_bridges": 42, "oxygens_on_one_Si": 12, "O_O_bonds": 0}, "structure_from_the_learned_potentials": {"cell_angstrom": [10.5, 10.5, 30.0], "elements": "Si O Si O Si O Si Si O O O Si O Si O O O Si O O O O Si O Si O O O O Si O O O O O O Si Si Si Si Si O O O O O Si O O O O O O O O O Si O O O Si Si O O O Si O Si O O Si Si O O Hf Hf O O Hf O Hf O O O O Hf Hf O Hf O Hf O O Hf O O O O O Hf O Hf O O O O Hf O O O O Hf O O Hf O O Hf Hf O O Hf O Hf Hf O Hf O O O Hf O O O Hf O O O O O O Hf Hf O O O O O O Ti O Ti O Ti O O O O O O Ti Ti O O Ti O O O Ti O Ti Ti O Ti O O Ti O Ti O", "tags": "010100001111110111111101100110010010111010000111100000100001010011010010121221122121122112221112211121211111221211112211122212121221221222121222111111111111111111111111111111111111", "positions_angstrom": [[3.743, 9.258, 7.238], [5.034, 3.866, 10.818], [0.996, 9.025, 6.396], [3.73, 1.606, 10.787], [5.669, 6.847, 7.404], [3.729, 0.395, 7.451], [1.188, 6.043, 6.077], [9.689, 3.949, 5.845], [0.131, 8.337, 17.48], [8.72, 10.353, 15.541], [9.05, 4.409, 12.219], [8.727, 1.142, 9.314], [1.205, 7.987, 10.405], [1.6, 4.454, 10.827], [6.398, 7.084, 8.829], [8.14, 6.543, 13.756], [4.219, 9.654, 14.427], [9.41, 5.69, 13.13], [0.274, 4.671, 9.912], [8.639, 10.308, 10.246], [6.161, 4.93, 12.95], [1.284, 3.524, 12.117], [3.985, 4.706, 6.198], [4.533, 8.198, 17.551], [0.898, 2.268, 13.068], [5.349, 4.508, 5.272], [6.988, 3.467, 7.106], [9.137, 2.368, 10.305], [1.771, 1.029, 12.489], [10.188, 5.199, 8.511], [9.614, 4.097, 7.472], [8.787, 9.267, 12.749], [8.946, 6.193, 8.795], [3.477, 3.138, 6.436], [10.225, 6.688, 12.158], [4.702, 2.614, 8.518], [6.416, 4.215, 11.531], [5.273, 4.533, 16.275], [4.05, 2.946, 9.968], [4.295, 1.884, 7.134], [8.816, 2.853, 11.829], [2.595, 9.152, 6.088], [4.532, 5.652, 7.448], [8.241, 4.316, 5.14], [0.747, 9.041, 8.007], [2.67, 3.783, 9.821], [1.229, 7.167, 11.801], [7.991, 7.789, 10.715], [6.795, 4.097, 16.576], [8.18, 1.117, 6.102], [0.695, 7.567, 5.729], [9.844, 1.242, 8.111], [0.072, 10.287, 5.908], [0.232, 5.026, 5.259], [1.832, 10.454, 10.03], [2.716, 5.594, 5.673], [6.854, 4.629, 5.954], [5.634, 1.477, 6.321], [7.288, 1.22, 8.512], [7.188, 2.8, 11.862], [9.772, 1.103, 6.46], [7.94, 9.294, 11.323], [5.046, 8.304, 6.901], [3.22, 8.6, 8.631], [7.19, 5.235, 10.523], [7.651, 6.562, 9.721], [6.85, 6.189, 6.464], [1.755, 9.007, 9.292], [0.929, 5.877, 7.688], [10.278, 2.436, 5.661], [2.727, 0.454, 11.301], [7.044, 1.832, 7.016], [4.505, 4.987, 17.668], [3.04, 3.063, 22.848], [3.045, 2.503, 17.071], [1.791, 6.555, 24.434], [5.894, 4.81, 24.858], [7.967, 8.109, 16.606], [2.891, 9.98, 20.739], [0.644, 4.806, 24.86], [1.791, 3.057, 24.434], [4.205, 1.489, 21.245], [8.289, 3.057, 22.848], [6.832, 1.196, 20.701], [9.312, 2.778, 15.932], [9.703, 8.305, 23.33], [7.041, 3.058, 24.434], [1.656, 6.597, 18.816], [2.541, 3.023, 20.765], [0.646, 8.306, 24.854], [4.453, 8.309, 23.329], [5.568, 10.059, 23.044], [4.167, 4.693, 21.085], [3.155, 6.661, 17.358], [9.397, 4.758, 21.081], [0.646, 1.308, 24.857], [8.288, 6.56, 22.847], [9.349, 1.374, 21.049], [1.6, 4.896, 20.724], [5.463, 8.258, 19.454], [3.087, 4.811, 24.806], [8.072, 6.544, 20.736], [0.317, 6.554, 23.044], [0.263, 1.077, 17.407], [4.216, 8.338, 21.172], [4.36, 3.267, 15.825], [8.04, 9.957, 20.695], [9.442, 8.266, 21.202], [0.319, 3.058, 23.044], [3.037, 10.057, 22.846], [6.598, 6.452, 19.223], [9.704, 4.806, 23.331], [1.712, 1.152, 21.041], [6.842, 4.847, 21.056], [0.286, 1.005, 19.479], [1.44, 3.624, 17.358], [8.338, 1.311, 24.805], [1.79, 10.056, 24.431], [0.258, 8.285, 19.507], [1.579, 9.934, 19.208], [0.808, 2.936, 19.65], [9.704, 1.308, 23.33], [5.895, 1.308, 24.859], [7.039, 6.558, 24.433], [7.941, 3.117, 20.695], [3.088, 8.308, 24.804], [2.754, 6.519, 20.784], [3.088, 1.309, 24.799], [6.9, 8.271, 21.023], [8.335, 4.809, 24.802], [4.453, 4.809, 23.331], [4.146, 6.554, 19.385], [8.339, 8.308, 24.806], [8.288, 10.059, 22.848], [0.125, 4.786, 19.11], [5.567, 3.058, 23.045], [3.038, 6.558, 22.847], [5.896, 8.31, 24.857], [5.876, 10.206, 16.463], [0.315, 10.057, 23.044], [4.518, 10.251, 19.433], [4.456, 1.308, 23.328], [7.042, 10.058, 24.435], [5.567, 6.56, 23.043], [1.724, 8.02, 13.093], [0.836, 10.291, 14.859], [3.641, 9.732, 11.805], [8.873, 3.554, 18.884], [9.774, 1.984, 12.841], [9.531, 7.218, 16.782], [9.49, 9.928, 19.315], [0.715, 4.495, 15.779], [3.608, 2.505, 19.016], [8.373, 8.68, 14.4], [6.434, 9.707, 11.739], [9.462, 6.623, 19.205], [3.186, 0.596, 16.736], [1.08, 2.541, 14.698], [6.131, 3.205, 19.368], [4.944, 7.306, 12.722], [7.461, 10.018, 17.088], [6.13, 6.497, 13.835], [1.683, 8.219, 20.996], [2.58, 8.251, 16.064], [4.088, 9.62, 16.196], [7.008, 9.506, 18.87], [10.088, 7.787, 15.031], [10.05, 5.349, 17.066], [5.476, 4.984, 19.673], [6.61, 8.459, 14.211], [1.286, 8.588, 14.768], [5.238, 1.453, 19.768], [10.327, 5.127, 14.331], [5.024, 9.112, 12.812], [2.094, 5.642, 15.921], [5.241, 5.884, 15.366], [10.238, 1.066, 15.739], [2.121, 5.85, 11.462], [8.105, 3.001, 17.217], [7.648, 1.34, 17.659]]}, "structure_after_r2SCAN": {"cell_angstrom": [10.5, 10.5, 30.0], "elements": "Si O Si O Si O Si Si O O O Si O Si O O O Si O O O O Si O Si O O O O Si O O O O O O Si Si Si Si Si O O O O O Si O O O O O O O O O Si O O O Si Si O O O Si O Si O O Si Si O O Hf Hf O O Hf O Hf O O O O Hf Hf O Hf O Hf O O Hf O O O O O Hf O Hf O O O O Hf O O O O Hf O O Hf O O Hf Hf O O Hf O Hf Hf O Hf O O O Hf O O O Hf O O O O O O Hf Hf O O O O O O Ti O Ti O Ti O O O O O O Ti Ti O O Ti O O O Ti O Ti Ti O Ti O O Ti O Ti O", "tags": "010100001111110111111101100110010010111010000111100000100001010011010010121221122121122112221112211121211111221211112211122212121221221222121222111111111111111111111111111111111111", "positions_angstrom": [[3.743, 9.258, 7.238], [5.042, 3.835, 10.854], [0.996, 9.025, 6.396], [3.777, 1.594, 10.776], [5.669, 6.847, 7.404], [3.729, 0.395, 7.451], [1.188, 6.043, 6.077], [9.689, 3.949, 5.845], [0.44, 8.134, 17.085], [8.901, 10.234, 15.307], [9.105, 4.4, 12.089], [8.731, 1.124, 9.281], [1.25, 8.017, 10.395], [1.656, 4.444, 10.735], [6.398, 7.084, 8.829], [8.207, 6.494, 13.638], [4.39, 9.743, 14.236], [9.484, 5.672, 12.994], [0.296, 4.648, 9.888], [8.702, 10.249, 10.144], [6.202, 4.897, 12.96], [1.387, 3.479, 12.003], [3.985, 4.706, 6.198], [4.846, 8.07, 17.241], [0.993, 2.224, 12.919], [5.349, 4.508, 5.272], [6.988, 3.467, 7.106], [9.138, 2.34, 10.273], [1.812, 0.942, 12.399], [10.188, 5.199, 8.511], [9.614, 4.097, 7.472], [8.895, 9.257, 12.614], [8.946, 6.193, 8.795], [3.477, 3.138, 6.436], [10.292, 6.69, 12.049], [4.702, 2.614, 8.518], [6.439, 4.182, 11.531], [5.431, 4.336, 15.935], [4.078, 2.937, 9.96], [4.295, 1.884, 7.134], [8.855, 2.836, 11.785], [2.595, 9.152, 6.088], [4.532, 5.652, 7.448], [8.241, 4.316, 5.14], [0.747, 9.041, 8.007], [2.716, 3.776, 9.733], [1.312, 7.14, 11.738], [7.991, 7.739, 10.711], [6.973, 3.989, 16.217], [8.18, 1.117, 6.102], [0.695, 7.567, 5.729], [9.844, 1.242, 8.111], [0.072, 10.287, 5.908], [0.232, 5.026, 5.259], [1.851, 10.489, 9.945], [2.716, 5.594, 5.673], [6.854, 4.629, 5.954], [5.634, 1.477, 6.321], [7.288, 1.22, 8.512], [7.232, 2.782, 11.88], [9.772, 1.103, 6.46], [8.001, 9.269, 11.229], [5.046, 8.304, 6.901], [3.22, 8.6, 8.631], [7.181, 5.202, 10.502], [7.642, 6.531, 9.703], [6.85, 6.189, 6.464], [1.766, 9.021, 9.264], [0.929, 5.877, 7.688], [10.278, 2.436, 5.661], [2.779, 0.415, 11.207], [7.044, 1.832, 7.016], [4.594, 4.504, 17.371], [3.309, 2.819, 22.493], [3.345, 2.54, 16.807], [2.061, 6.311, 24.08], [6.164, 4.566, 24.504], [8.168, 7.994, 16.392], [3.17, 9.762, 20.384], [0.914, 4.562, 24.506], [2.061, 2.813, 24.08], [4.469, 1.231, 20.912], [8.559, 2.813, 22.494], [7.09, 0.981, 20.391], [9.432, 2.636, 15.647], [9.972, 8.061, 22.976], [7.311, 2.814, 24.08], [1.997, 6.438, 18.449], [2.783, 2.797, 20.441], [0.916, 8.062, 24.5], [4.723, 8.065, 22.975], [5.838, 9.815, 22.69], [4.448, 4.492, 20.743], [3.528, 6.506, 16.944], [9.657, 4.531, 20.776], [0.916, 1.064, 24.503], [8.558, 6.317, 22.493], [9.606, 1.133, 20.706], [1.893, 4.697, 20.342], [5.771, 8.021, 19.114], [3.357, 4.567, 24.452], [8.381, 6.304, 20.382], [0.587, 6.31, 22.69], [0.444, 0.979, 17.14], [4.5, 8.081, 20.796], [4.559, 3.121, 15.328], [8.332, 9.728, 20.355], [9.736, 8.038, 20.85], [0.589, 2.814, 22.689], [3.307, 9.813, 22.492], [6.909, 6.202, 18.866], [9.974, 4.562, 22.977], [1.977, 0.913, 20.72], [7.113, 4.618, 20.726], [0.56, 0.778, 19.169], [1.669, 3.581, 17.128], [8.608, 1.067, 24.451], [2.06, 9.812, 24.077], [0.579, 8.062, 19.14], [1.87, 9.722, 18.851], [1.041, 2.712, 19.36], [9.974, 1.064, 22.976], [6.165, 1.064, 24.505], [7.309, 6.314, 24.079], [8.228, 2.899, 20.35], [3.358, 8.064, 24.45], [3.071, 6.302, 20.383], [3.357, 1.066, 24.445], [7.198, 8.024, 20.676], [8.605, 4.565, 24.448], [4.723, 4.565, 22.976], [4.485, 6.304, 18.965], [8.608, 8.064, 24.452], [8.557, 9.815, 22.494], [0.454, 4.561, 18.708], [5.837, 2.814, 22.691], [3.308, 6.314, 22.493], [6.166, 8.067, 24.502], [6.078, 10.184, 16.241], [0.585, 9.813, 22.69], [4.789, 10.039, 19.1], [4.725, 1.064, 22.974], [7.311, 9.814, 24.081], [5.837, 6.316, 22.688], [1.865, 7.922, 13.051], [1.024, 10.177, 14.707], [3.682, 9.655, 11.646], [9.128, 3.428, 18.55], [9.856, 1.982, 12.774], [9.717, 7.044, 16.503], [9.776, 9.69, 18.964], [0.954, 4.392, 15.46], [3.867, 2.305, 18.757], [8.499, 8.576, 14.22], [6.509, 9.741, 11.64], [9.776, 6.413, 18.862], [3.424, 0.605, 16.539], [1.251, 2.49, 14.532], [6.435, 2.981, 19.015], [5.012, 7.273, 12.622], [7.668, 9.927, 16.837], [6.178, 6.513, 13.759], [1.978, 7.993, 20.646], [2.87, 8.164, 15.854], [4.292, 9.608, 16.001], [7.256, 9.353, 18.59], [10.196, 7.649, 14.763], [10.268, 5.198, 16.739], [5.772, 4.738, 19.354], [6.706, 8.402, 14.082], [1.414, 8.463, 14.724], [5.514, 1.222, 19.44], [10.459, 5.052, 14.116], [5.096, 9.098, 12.648], [2.321, 5.541, 15.554], [5.244, 5.862, 15.339], [10.4, 0.962, 15.492], [2.193, 5.828, 11.377], [8.271, 2.881, 16.94], [7.898, 1.21, 17.445]]}, "run_times": ["melt and quench of 2 cells with the learned potential PET-MAD, 64 runs (180 atoms): 2,387 to 5,662 s each on 4 vCPUs (AMD EPYC, Intel Xeon).", "r²SCAN relaxation, 128 runs (180 atoms): 97 to 650 s each on 16 vCPUs (AMD EPYC, Intel Xeon).", "HSE06 single point, 4 runs (180 atoms): 464 to 600 s each on 16 vCPUs (AMD EPYC)."]}